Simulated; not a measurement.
{"formula": "MgTi4O8", "space_group": "F-43m", "property": "effective masses", "method": {"name": "r²SCAN+U without spin–orbit coupling or phonons, as the bare bands' conductivity masses, averaged over each edge's carriers at 300 K", "program": "The DFT code and BoltzTraP2 26.3.1"}, "notes": ["The distance to the next band is the least at one k-point, among the states within 0.1 eV of the edge.", "The masses are averaged over magnetic domains.", "The moments are held in their order, which a real crystal may have lost at 300 K. Another order, even of nearly the same energy, can halve or double a heavy mass.", "These masses can depend strongly on the U, and with the same U two codes differed by a quarter in one of our tests. Real carriers in such a crystal may hop as small polarons, which are left out.", "The remaining notes are on the crystal's structure and ground state.", "r²SCAN+U can choose the wrong magnetic order, or give one to a crystal that really has none.", "A U can give moments to a compound with one d electron that really has none, as it does the metal SrVO₃, and VO₂, whose ions really pair."], "caution": "Some of these results are doubtful; see the notes after them.", "structure": {"cell": {"a": 8.482}, "sites": [["Mg", "4a", 0, 0, 0], ["Ti", "16e", 0.3782, 0.3782, 0.3782], ["O", "16e", 0.1364, 0.1364, 0.1364], ["O", "16e", 0.6094, 0.6094, 0.6094]], "relaxed_in": "r²SCAN+U (U = 1.4 eV on Ti)", "starting_structure": "a calculated one from the Materials Project"}, "values": {"electron_mass_mₑ": 1.8, "electron_density_of_states_mass_mₑ": 1.7, "effective_density_of_conduction_states_at_300_K_per_cm3": 5.8e+19, "distance_to_the_next_conduction_band_of_its_spin_eV": 0.09, "hole_mass_mₑ": 6.9, "hole_density_of_states_mass_mₑ": 7.5, "effective_density_of_valence_states_at_300_K_per_cm3": 5.2e+20, "distance_to_the_next_valence_band_of_its_spin_eV": 0.04}, "ground_state": {"method": "r²SCAN+U", "program": "dft", "energy_above_hull_meV_per_atom": 80, "magnetic_order": "antiferromagnetic"}, "notes_on_the_results": {"notes": ["The gap of these bands, 0.54 eV, is well under HSE06's, 1.13, but HSE06 can overstate the gaps of such compounds, so either may be the nearer.", "The real crystal may be a metal, without these band edges.", "The magnetic cell is twice as large as the crystal's primitive cell. That folds the bands, so the next band can be the same one, brought from another wavevector.", "The remaining notes are on the crystal's structure and ground state.", "In its magnetic order, a distortion strains the crystal by up to 0.8% and shifts atoms by up to 0.09 Å, which is averaged out in the structure that is given."], "on_the_method": {"known_error": "We have no test on magnets or on bands as narrow as its holes', whose masses depend strongly on the functional and the U, and whose real carriers often hop as small polarons."}}, "run_times": {"this_property": ["r²SCAN+U single point with band energies, 5 runs (26 atoms, 120 k-points, spin-polarised): from 83 s (bands at 98 k-points) to 11 min (bands at 320 k-points) on 16 vCPUs, summing to 17 min.", "BoltzTraP2, band interpolation and Boltzmann transport (26 atoms, 12 bands, 556 irreducible k-points): 7 s on 4 vCPUs (AMD EPYC).", "Together these used 4.5 vCPU-hours."]}}